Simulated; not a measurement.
{"formula": "Ni3O4", "space_group": "C2/m", "property": "magnetic ground state among collinear orders", "method": {"name": "r²SCAN+U (U = 2.4 eV on Ni)", "program": "dft", "known_error": "On oxides and halides with a U in our tests, it told rightly whether a magnet has a net moment or is an antiferromagnet in 158 of 184, missed measured ordered moments by 0.3 μB on average, and gave an order to 10 of 11 that really have none. Its competing phases and elements may have used any of our builds. Put on one zero, their energies agreed within 0.13 meV per atom in nine of ten, but about one magnetic run in fifty ended in another state."}, "notes": ["The moments are spins alone, and a site's is that within a sphere whose radius is about 0.4 of its atom's shortest bond.", "A label such as Ni1 counts that element's sites, in the structure's order.", "The polarisation is averaged over about 0.1 eV."], "caution": "Some of these results are doubtful; see the notes after them.", "values": {"magnetic_order": "ferrimagnetic", "kind_of_order_is_decided_in_this_method": false, "net_moment_μB_per_formula_unit": 2.0, "magnetisation_T": 0.34, "site_moments_μB": {"Ni1": -1.67, "Ni2": 0.07, "Ni3": 1.62, "Ni4": 1.13, "O2": -0.04}, "spin_polarisation_at_fermi_level_percent": 100, "whole_band_gap_of_the_insulating_spin_eV": 1.71, "list_of_orders": [{"order": "the ground state's order (spins opposed in none of the Ni1–Ni1 pairs at 2.84 Å, none of the Ni3–Ni4 pairs at 2.86 Å, none of the Ni4–Ni4 pairs at 2.91 Å, all of the Ni1–Ni3 pairs at 3.00 Å, none of the Ni3–Ni4 pairs at 3.98 Å, all of the Ni1–Ni3 pairs at 4.11 Å and all at 4.13 Å)", "energy_meV_per_magnetic_atom": -35}, {"order": "spins opposed in all of the Ni1–Ni1 pairs at 2.84 Å, all of the Ni3–Ni4 pairs at 2.86 Å, half of the Ni4–Ni4 pairs at 2.91 Å, none of the Ni1–Ni3 pairs at 3.00 Å, none of the Ni3–Ni4 pairs at 3.98 Å, all of the Ni1–Ni3 pairs at 4.11 Å and all at 4.13 Å", "energy_meV_per_magnetic_atom": -31}, {"order": "spins opposed in none of the Ni1–Ni1 pairs at 2.84 Å, none of the Ni3–Ni4 pairs at 2.86 Å, all of the Ni4–Ni4 pairs at 2.91 Å, none of the Ni1–Ni3 pairs at 3.00 Å, all of the Ni3–Ni4 pairs at 3.98 Å, all of the Ni1–Ni3 pairs at 4.11 Å and none at 4.13 Å", "energy_meV_per_magnetic_atom": -19.1}, {"order": "spins opposed in none of the Ni1–Ni1 pairs at 2.84 Å, all of the Ni3–Ni4 pairs at 2.86 Å, none of the Ni4–Ni4 pairs at 2.91 Å, all of the Ni1–Ni3 pairs at 3.00 Å, all of the Ni3–Ni4 pairs at 3.98 Å, all of the Ni1–Ni3 pairs at 4.11 Å and all at 4.13 Å", "energy_meV_per_magnetic_atom": -17.8}, {"order": "parallel spins", "energy_meV_per_magnetic_atom": 0}]}, "structure": {"cell": {"a": 19.115, "b": 2.834, "c": 5.093, "beta": 93.17}, "sites": [["Ni", "2a", 0, 0, 0], ["Ni", "2d", 0, 0.5, 0.5], ["Ni", "4i", 0.1258, 0, 0.3745], ["Ni", "4i", 0.2429, 0, 0.7501], ["O", "4i", 0.0518, 0, 0.6536], ["O", "4i", 0.2002, 0, 0.1116], ["O", "4i", 0.3092, 0, 0.4337], ["O", "4i", 0.4422, 0, 0.7836]], "relaxed_in": "r²SCAN+U (U = 2.4 eV on Ni)", "starting_structure": "a calculated one from the Materials Project"}, "ground_state": {"method": "r²SCAN+U", "program": "dft", "energy_above_hull_meV_per_atom": 57}, "notes_on_the_results": {"notes": ["By their coarse meshes of k-points, the list's energies can be several meV off.", "Another structure of this formula, one built by analogy with a form of Mn₃O₄, in space group Fd-3m, lies 7 meV per atom below the crystal.", "The magnetic order is undecided, since the lowest states are too close to rank with confidence. One of them has opposed spins and no net moment, and the values are for another. Spins are parallel out to 2.94 Å, and opposed in all of the Ni1–Ni3 pairs at 2.99 Å and in none of the Ni3–Ni4 pairs at 3.99 Å. The pairs that O bridges at over 140° are Ni–O–Ni at 3.99 Å (158°) and 4.03 Å (174°), all parallel; and Ni–O–Ni at 4.10 Å (165°) and 4.12 Å (170°), all opposed.", "This is the lowest state found from 13 collinear starts. The list's distances and energies, per magnetic atom, are from rougher runs with fewer k-points, on the structure relaxed from parallel spins. With the two compared states relaxed and with the full k-points, this state lies 36 meV per magnetic atom below parallel spins. The list leaves out further states, from +24 up. The atoms that count as magnetic here are 5/6 of the Ni.", "The electrons with a U may settle in several states, and this is the lowest that a search found in this cell.", "It is a half-metal, with its gap in the minority spin.", "The crystal comes out as a metal with its U, which suits insulators: a U favours moments, and an order of charges or orbitals that would open a gap can be missed."]}}